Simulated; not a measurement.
{"formula": "GaVO4", "space_group": "C2/m", "property": "point defect", "of": {"defect": "N on O's site", "site": ["O", "4i", 0.1366, 0, 0.9978]}, "method": {"name": "HSE06 supercell at one k-point, with the atoms held where r²SCAN left them after a search in PBEsol, and corrected for its size", "program": "VASP 6.6.1, with our DFT code for the band gap and the permittivities, and pydefect 0.10.1 for the correction"}, "notes": ["In such a compound of V, HSE06's gap may be too wide as well as too narrow, and the levels' depths err with it.", "The remaining notes are on the crystal's structure and ground state.", "In our tests on thirteen oxides of pentavalent V, the gap in r²SCAN was from 13% narrower than the measured one to 30% wider, and more often wider."], "caution": "Some of these results are doubtful; see the notes after them.", "values": {"host_band_gap_eV": 3.71, "stable_charges": null, "transition_levels": [{"charges": "+3/+2", "above_valence_band_eV": 1.46, "below_conduction_band_eV": 2.25}, {"charges": "+2/-1", "above_valence_band_eV": null, "below_conduction_band_eV": null}]}, "structure": {"cell": {"a": 12.028, "b": 3.615, "c": 6.548, "beta": 107.58}, "sites": [["Ga", "4i", 0.1991, 0, 0.3076], ["V", "4i", 0.0996, 0, 0.7348], ["O", "4i", 0.0488, 0, 0.3491], ["O", "4i", 0.1366, 0, 0.9978], ["O", "4i", 0.2557, 0, 0.6515], ["O", "4i", 0.3712, 0, 0.3046]], "relaxed_in": "r²SCAN", "starting_structure": "a calculated one from the Alexandria database"}, "ground_state": {"method": "r²SCAN", "program": "our DFT code", "energy_above_hull_meV_per_atom": 24, "magnetic_order": "none"}, "notes_on_the_results": {"notes": ["Charges from +3 to −1 were calculated, in a supercell of 96 atoms whose images lie 9.8 Å apart. There, at one mean-value k-point, away from Γ, VASP relaxed 17 defect structures with PBEsol, and then, with r²SCAN, the best at each charge that the defect held. A relaxation stops, often at its first step in the second functional, once it is predicted to gain under 4 meV more in the first or 8 meV in the second, and that gain is counted. One that runs out of steps may have up to 50 meV left. The size correction (after Kumagai and Oba) uses a static permittivity of 16 to 75 by axis. Of three sites it is on the one that is lowest at a charge of −1, by 0.21 and 0.23 eV in PBEsol. Its other charges were started only there, and on another site its levels may differ. Of the four sites that O has, only three were calculated.", "VASP then ran HSE06 on five of the defect's structures and on the perfect cell, with the atoms held. Those are the states that were stable in r²SCAN or might become so, and the hybrid hasn't tested any other charge. The valence-band top is the perfect cell's highest level, moved by r²SCAN's step from its k-point to the true top, and the gap of 3.7 eV is HSE06's by our DFT code.", "The study in r²SCAN has these doubts. The closed shell at a charge of +1 came out unstable beside a stable open one, from whose structure it wasn't started. So a lower form or spin of it may have been missed, and its energy and levels aren't settled. That charge may be the lowest in mid-gap, so the energy there isn't settled. The hybrid ran only on its structures, so a level beside a charge of +1 isn't settled here either.", "As the Fermi level rises through the gap, the defect's charge seems to go from +3 to +2, then −1. (+3/+2) lies 1.46 eV above the valence-band top and 2.25 eV below the conduction-band bottom. (+2/−1) isn't settled, and came out 1.99 eV above the valence-band top and 1.72 eV below the conduction-band bottom. It takes more than one electron at once (negative U), and there the charge +1 lies 0.46 eV higher and 0 lies 0.51 eV higher.", "Counting from the valence-band top, the study from r²SCAN's energies, in the same gap, has (+3/+2) at 1.37 eV; (+2/−1) at 1.87 eV. Not all of that study's levels are settled.", "At a charge of −1, it has 1 V at 1.62 Å and 1 Ga at 1.90 Å, where O had 1 V at 1.64 Å and 1 Ga at 1.94 Å. At a charge of +2, with one unpaired electron and 58% of the atoms' spin on one N, it has 1 O at 1.33 Å, where O had 1 V at 1.64 Å and 1 Ga at 1.94 Å (of which 1 Ga is now 2.71 Å away and 1 V is now 1.89 Å away), and lies 1.0 Å off the site. At a charge of +3, it has 1 O at 1.23 Å, where O had 1 V at 1.64 Å and 1 Ga at 1.94 Å (of which 1 Ga is now 2.95 Å away and 1 V is now 1.97 Å away), and lies 1.2 Å off the site.", "At a charge of +3, HSE06 leaves a force of 1.6 eV/Å, net of any in the perfect cell, on an atom, so that state might gain up to some tenths of an eV by relaxing.", "No charge more positive than +3 was calculated, though it may reach one, so a level may be missing. Only the nearest neighbours are listed, so longer bonds may be left out.", "The remaining notes are on the crystal's structure and ground state.", "The crystal lies 24 meV per atom above another structure of this formula, one built by analogy with a form of InVO₄, in space group Cmcm."], "on_the_method": {"known_error": "Only two deep acceptors' levels were checked, which were 0.06 and 0.13 eV deeper than measured."}}, "run_times": {"this_property": ["Our DFT code, r²SCAN single point (12 atoms, 80 k-points): 9 s on 4 vCPUs (Intel Xeon).", "Our DFT code, HSE06 single point with band energies (12 atoms, 80 k-points, bands at 7 k-points): 1.8 min on 16 vCPUs (Intel Xeon).", "Our DFT code, r²SCAN single point with band energies (12 atoms, 196 k-points, bands at 4 k-points): 8 s on 4 vCPUs (Intel Xeon).", "Our DFT code, r²SCAN DFPT Γ-point phonons, permittivity and Born charges with their ground state (12 atoms, 108 k-points, further k-points of its own for the field's response): 27 s on 16 vCPUs (AMD EPYC).", "pydefect, finite-size charge corrections, 22 runs: 2 to 4 s each on 4 vCPUs, summing to 56 s.", "Its runs, timed or not, include those on the perfect crystal, and the semilocal search for the defect's structures."]}}